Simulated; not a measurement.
{"formula": "C16H15CdClN2O2S", "space_group": "P-1", "property": "Bader charges", "method": {"name": "r²SCAN+rVV10, with Bader's analysis of the density", "program": "our DFT code", "known_error": "In our tests on over 100 crystals, our DFT code's and VASP's mean charges of an element differed by 0.01 e in the median, and by about 0.3 e at most, in perchlorates, where our DFT code's match a calculation with all the electrons."}, "notes": ["Sites are numbered by element in the order of the structure's list, and are given only where an element's atoms differ by 0.05 e or more.", "A Bader charge is not an oxidation state: in a salt it's usually smaller, and in an alloy it also counts how the atoms share the space.", "Our own script averages the atoms' charges, and gives any maximum of the density on a bond between two like atoms of a non-metal or metalloid to those atoms.", "The remaining notes are on the crystal's structure and ground state.", "The gap in r²SCAN+rVV10 is typically 20 to 30% too narrow, by our tests."], "values": {"mean_charges_e": {"N": -1.39, "H": 0.09, "Cd": 1.29, "C": 0.19, "O": -1.2, "S": 0.16, "Cl": -0.67}, "charges_of_unlike_sites_e": {"H1": 0.07, "H2": 0.06, "H3": 0.05, "H4": 0.03, "H5": 0.07, "H6": 0.02, "H7": 0.52, "H8": 0.04, "H9": 0.06, "H10": 0.14, "H11": 0.04, "H12": 0.07, "H13": 0.04, "H14": 0.09, "H15": 0.08, "C1": -0.03, "C2": 0.56, "C3": -0.03, "C4": -0.03, "C5": 0.0, "C6": -0.03, "C7": 0.37, "C8": -0.02, "C9": 0.57, "C10": 0.42, "C11": -0.02, "C12": -0.01, "C13": 0.01, "C14": 0.8, "C15": 0.47, "C16": -0.05}, "mean_basin_volumes_Å3": {"N": 16.9, "H": 6.3, "Cd": 15.9, "C": 10.1, "O": 14.2, "S": 32.0, "Cl": 32.4}}, "structure": {"cell": {"a": 9.041, "b": 9.139, "c": 10.596, "alpha": 72.44, "beta": 78.63, "gamma": 83.79}, "sites": [["N", "2i", 0.143, 0.1251, 0.4588], ["N", "2i", 0.2141, 0.0309, 0.0307], ["H", "2i", 0.0141, 0.7173, 0.3321], ["H", "2i", 0.0375, 0.2197, 0.1371], ["H", "2i", 0.1351, 0.5784, -0.0282], ["H", "2i", 0.1786, 0.3979, 0.2128], ["H", "2i", 0.1634, 0.0827, 0.774], ["H", "2i", 0.1736, 0.4927, 0.3365], ["H", "2i", 0.2176, 0.0239, 0.1292], ["H", "2i", 0.3108, 0.5358, 0.188], ["H", "2i", 0.2666, 0.3158, 0.5892], ["H", "2i", 0.3154, 0.9308, 0.8824], ["H", "2i", 0.3795, 0.4787, 0.5145], ["H", "2i", 0.3177, 0.4581, 0.7321], ["H", "2i", 0.3297, 0.4591, 0.9625], ["H", "2i", 0.3964, 0.3284, 0.4361], ["H", "2i", 0.4999, 0.2725, 0.0953], ["Cd", "2i", 0.3243, 0.9387, 0.4573], ["C", "2i", -0.0018, 0.27, 0.7706], ["C", "2i", 0.027, 0.1921, 0.4416], ["C", "2i", 0.0269, 0.2343, 0.0336], ["C", "2i", 0.0714, 0.6524, 0.0284], ["C", "2i", 0.0871, 0.6312, 0.1615], ["C", "2i", 0.0983, 0.1563, 0.8306], ["C", "2i", 0.1138, 0.1395, 0.9627], ["C", "2i", 0.1929, 0.5079, 0.2285], ["C", "2i", 0.3097, 0.9323, 0.9852], ["C", "2i", 0.3761, 0.3551, 0.5315], ["C", "2i", 0.3965, 0.3784, 0.7872], ["C", "2i", 0.4014, 0.3777, 0.9194], ["C", "2i", 0.4064, 0.829, 0.0644], ["C", "2i", 0.4053, 0.8278, 0.2001], ["C", "2i", 0.4901, 0.2786, 0.7287], ["C", "2i", 0.4965, 0.2752, 0.993], ["O", "2i", 0.3142, 0.9189, 0.2552], ["O", "2i", 0.4949, 0.2731, 0.6006], ["S", "2i", 0.1311, 0.7088, 0.5833], ["Cl", "2i", 0.44, 0.8855, 0.6659]], "relaxed_in": "r²SCAN+rVV10", "starting_structure": "a measured one from the Crystallography Open Database"}, "ground_state": {"method": "r²SCAN+rVV10", "program": "our DFT code", "energy_above_hull_meV_per_atom": 221, "magnetic_order": "none"}, "notes_on_the_results": {"notes": ["The basins leave out 2% of the cell, where the density is under 0.001 electrons per bohr³.", "The remaining notes are on the crystal's structure and ground state.", "Its volume ends 6% smaller and its cell's b ends 6% shorter than in the measured structure from which it began. The calculation leaves out thermal and zero-point expansion."]}, "run_times": {"this_property": ["Our DFT code, r²SCAN+rVV10 single point with Bader charges (76 atoms, 48 k-points): 53 s on 16 vCPUs (AMD EPYC)."]}}